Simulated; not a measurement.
{"formula": "AgGaTe2", "space_group": "I-42d", "property": "sound speeds, the Debye temperature, and rough estimates of the thermal conductivity", "method": {"name": "Christoffel's equation for sound, starting from the crystal as relaxed in PBE+D3", "program": "dft", "run_in": "PBE+D3", "by_quantity": ["Debye temperature, longitudinal speed of sound, transverse speed of sound: PBE+D3, from the elastic constants"], "in_general": "The elastic constants, from strained cells in the ground state's own method, give the speeds and the Debye temperature. Cahill's model gives the conductivity of a glass, and Slack's formula a rough one for the crystal, with no scattering calculated and the anharmonicity guessed from Poisson's ratio. In our test on 51 measured crystals, with r²SCAN's elastic constants, Slack's was typically off by a factor of 2.6, either way. The ground state's own program gives the stresses. Our own scripts fit the elastic constants to them, and apply the published formulas."}, "structure": {"cell": {"a": 6.316, "c": 12.108}, "sites": [["Ag", "4a", 0, 0, 0], ["Ga", "4b", 0, 0, 0.5], ["Te", "8d", 0.2656, 0.25, 0.125]], "relaxed_in": "PBE+D3", "starting_structure": "a measured one from the Crystallography Open Database"}, "values": {"longitudinal_sound_speed_of_a_polycrystal_in_km/s": 3.4, "shear_sound_speed_of_a_polycrystal_in_km/s": 1.65, "Debye_mean_of_the_sound_speeds_in_km/s": 1.84, "highest_sound_speed_in_any_direction_in_km/s": 3.61, "lowest_sound_speed_in_any_direction_in_km/s": 1.27, "acoustic_impedance_of_a_polycrystal_in_MRayl": 20.2, "Debye_temperature_from_the_elastic_constants_in_K": 176, "least_lattice_thermal_conductivity_at_300_K_by_Cahill's_model_in_W/(m_K)": 0.37, "lattice_thermal_conductivity_at_300_K_by_Slack's_formula_in_W/(m_K)": 1.1}, "notes_on_the_results": {"notes": ["Sound, from the elastic constants by the DFT code's PBE+D3: in a polycrystal 3.40 km/s lengthwise and 1.65 in shear, from a bulk modulus of 47.2 GPa, a shear modulus of 16.3 GPa and a density of 5.95 g/cm³. Its acoustic impedance is 20.2 MRayl.", "The three waves' speeds in km/s are 3.23, 1.98 and 1.93 along a; 3.11, 1.93 and 1.93 along c. Over all directions they range from 1.27 to 3.61.", "Debye temperature: 176 K, from a mean speed of 1.84 km/s, which is over the single crystal's directions and weights the slowest waves most.", "Cahill's model gives 0.37 W/(m K) at 300 K for the conductivity that its lattice would have as a glass, which is roughly the least that it could have.", "Slack's formula gives 1.1 W/(m K) at 300 K, for 8 atoms in the primitive cell and a Grüneisen parameter of 2.09, which is only guessed from Poisson's ratio, 0.35. No scattering of phonons was calculated."]}, "run_times": {"this_calculation": ["PBE+D3 relaxation in a fixed cell for the elastic constants, 4 runs (8 atoms, 11×11×11 k-mesh): from 2.6 min (5 steps) to 4.3 min (6 steps) on 16 vCPUs (AMD EPYC), summing to 14 min."]}}